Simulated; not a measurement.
{"formula": "SrPtAg", "space_group": "P2_1/c", "property": "orbital make-up of the electronic states", "method": {"name": "r²SCAN, with Löwdin's projections of the states", "program": "our DFT code", "known_error": "In our tests on 61 crystals, our DFT code and VASP agreed within 0.05 eV on a centre and 1 point on a share nine times in ten, but another choice of orbitals often changes a share by 10 to 60% of itself, and typically moves a centre by 0.1 eV, or by 0.3 for an early metal's d and 0.7 for a metal's p."}, "notes": ["Our DFT code projects the states on free atoms' orbitals, made orthogonal by Löwdin's method, and our own script averages over energy, so counts and shares are approximate.", "A shell's centre is the mean energy of the middle 80% of its filled states, over all its element's atoms, and its marks are the means around their 10% and 90% points. Its count includes its share of the bonds, so a formally empty shell has one too.", "Energies are from the Fermi level, and states are counted down to −12 eV. A shell may have gaps between its marks, so its centre is a mean and needn't be a level. Weight in a distant band can pull a mark far out, and the centre too.", "Densities of states are of both spins, and are converged to about 5%, except beside narrow peaks and in dips. Those at the Fermi level are averaged over about 0.1 eV, so beside a steep edge they take in its tail.", "The empty d shell of Sr is projected on for the shares, and not for the counts.", "The d shell of Sr is wide enough to take in part of the neighbours' states, so its weight at the Fermi level can be too high.", "These states are calculated without spin–orbit coupling, which would split Pt 5d."], "caution": "Some of these results are doubtful; see the notes after them.", "values": {"filled_shells": {"Pt 5d": {"electrons_per_atom": 9.4, "centre_eV": -2.67, "lower_mark_eV": -4.5, "upper_mark_eV": -1.4}, "Ag 4d": {"electrons_per_atom": 9.9, "centre_eV": -4.71, "lower_mark_eV": -5.3, "upper_mark_eV": -3.2}}, "states_at_the_fermi_level_per_eV_per_atom": 0.25, "mean_states_per_eV_per_atom_in_ranges_from_the_fermi_level": {"−1.5 to 0 eV": 0.49, "−0.3 to 0 eV": 0.24, "0 to 0.3 eV": 0.32, "0 to 1.5 eV": 0.41}, "shares_at_the_fermi_level_percent": {"Sr 4d": 31, "Pt 5d": 24, "Ag 4d": 4, "the rest": 41}, "states_at_the_fermi_level_per_eV_per_atom_of_its_element": {"Sr 4d": 0.24, "Pt 5d": 0.19, "Ag 4d": 0.029}}, "structure": {"cell": {"a": 6.638, "b": 5.711, "c": 8.031, "beta": 111.43}, "sites": [["Sr", "4e", 0.1884, 0.1101, 0.3765], ["Pt", "4e", 0.1801, 0.616, 0.5311], ["Ag", "4e", 0.4204, 0.5968, 0.3062]], "relaxed_in": "r²SCAN", "starting_structure": "a calculated one from the Alexandria database"}, "ground_state": {"method": "r²SCAN", "program": "our DFT code", "energy_above_hull_meV_per_atom": 62, "magnetic_order": "none"}, "notes_on_the_results": {"notes": ["Within 1.5 eV of the Fermi level the density of states, per eV and atom and averaged over about 0.1 eV, is highest (1.12) at the lower end of that range. Within 1.5 eV of the Fermi level it is lowest (0.24) at −0.05 eV.", "The rest of the states lies in shells that aren't named, such as most elements' outer s, or in no orbital, as between the atoms. At the Fermi level it is so large that the named shells are a poor description. Most metals' empty p shells aren't projected on, so their neighbours' counts and shares take in part of that weight."]}, "run_times": {"this_property": ["Our DFT code, r²SCAN single point with density of states, 2 runs (12 atoms, 180 k-points, 1,188-point k-mesh for the density of states): 50 to 63 s each on 16 vCPUs (AMD EPYC).", "Of these, the runs added for the analysis of the shells (methods run: r²SCAN) used 17 vCPU-minutes.", "Of these, the runs added for the analysis of the Fermi level (methods run: r²SCAN) used 13 vCPU-minutes.", "A calculation may also rest on runs that weren't added for it."]}}